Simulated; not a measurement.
{"formula": "UIrS4", "space_group": "P2/m", "property": "band gap", "method": {"name": "HSE06, without phonons or spin–orbit coupling", "program": "dft", "known_error": "We have no test on such magnets, and in our tests on four magnetic dioxides of actinides HSE06 missed the measured gap by 0.3 eV on average."}, "notes": ["Whether the gap is direct is judged in the zone of the magnetic cell, which is twice as large as the crystal's primitive cell and folds its bands.", "Spin–orbit coupling, which is left out, splits a partly filled f shell, and may change this gap markedly.", "The remaining notes are on the crystal's structure and ground state.", "A partly filled 5f shell has several states in r²SCAN, and a calculation can end in one that is up to 0.1 eV per atom above the lowest, with another gap and another ranking of the magnetic orders.", "The ground state's moments on uranium are the spins alone, without the orbital moments that spin–orbit coupling brings. The real moments on uranium, and their order, may be quite different, or they may vanish.", "r²SCAN puts the filled 5f levels of uranium too high and the empty ones too low, so the real gap may be much wider than r²SCAN's.", "r²SCAN+rVV10 can choose the wrong magnetic order, or give one to a crystal that really has none."], "caution": "Some of these results are doubtful; see the notes after them.", "values": {"band_gap_eV": 1.9, "gap_type": "indirect", "least_direct_gap_eV": 1.93, "band_gap_with_spin_orbit_eV": null}, "structure": {"cell": {"a": 5.791, "b": 3.757, "c": 5.919, "beta": 87.2}, "sites": [["U", "1a", 0, 0, 0], ["Ir", "1e", 0.5, 0.5, 0], ["S", "2m", 0.3636, 0, 0.233], ["S", "2n", 0.1907, 0.5, 0.7407]], "relaxed_in": "r²SCAN+rVV10", "starting_structure": "a calculated one from the Alexandria database"}, "ground_state": {"method": "r²SCAN+rVV10", "program": "dft", "energy_above_hull_meV_per_atom": 72, "band_gap_eV": 0.74, "band_gap_with_spin_orbit_eV": 0.52, "magnetic_order": "antiferromagnetic"}, "notes_on_the_results": {"notes": ["HSE06's state is the lower of two that were found with the d or f orbitals filled differently, by 85 meV per atom.", "HSE06 with spin–orbit coupling isn't set up here for magnets. The change that the coupling makes in r²SCAN+rVV10 would leave a gap of 1.69 eV, but what it does to this partly filled shell there needn't hold in HSE06.", "The remaining notes are on the crystal's structure and ground state.", "The crystal's relaxation moved far from the starting structure."]}, "run_times": {"this_property": ["HSE06 single point with band energies, 2 runs (12 atoms, 30 k-points, bands at 7 k-points, spin-polarised): 2.6 to 2.8 min each on 16 vCPUs (AMD EPYC).", "PBEsol+U single point, 2 runs (12 atoms, 12 k-points, spin-polarised): 13 to 28 s each on 4 vCPUs (Intel Xeon).", "PBEsol+U search for the lowest filling of the orbitals (12 atoms, 12 k-points, spin-polarised, light settings): 19 s on 4 vCPUs (Intel Xeon).", "Together these used 91 vCPU-minutes."]}}